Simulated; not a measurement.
{"formula": "BaLa2In2O7", "space_group": "P4_2/mnm", "property": "effective masses", "method": {"name": "r²SCAN without spin–orbit coupling or phonons, as the bare bands' conductivity masses, averaged over each edge's carriers at 300 K", "program": "The DFT code and BoltzTraP2 26.3.1", "known_error": "In our tests against HSE06 with spin–orbit coupling, r²SCAN's mean masses were 8% off for the electrons of 12 semiconductors and 13% off for the holes of nine, which were mostly too light."}, "notes": ["A carrier's mass is the harmonic mean over directions.", "The distance to the next band is the least at one k-point, among the states within 0.1 eV of the edge.", "Values are capped at 50 mₑ. A heavier mass is only rough, and the interpolation's noise can make it far too light.", "The remaining notes are on the crystal's structure and ground state.", "The gap in r²SCAN is typically 20 to 30% too narrow, by our tests."], "values": {"electron_mass_mₑ": 0.43, "electron_masses_by_direction_mₑ": {"in the ab plane": 0.36, "along c": 0.73}, "electron_density_of_states_mass_mₑ": 0.44, "effective_density_of_conduction_states_at_300_K_per_cm3": 7.4e+18, "conduction_bottom_at": "Γ", "distance_to_the_next_conduction_band_eV": 0.05, "hole_mass_mₑ": 0.97, "hole_masses_by_direction_mₑ": {"in the ab plane": 0.65, "along c": "over 50"}, "hole_density_of_states_mass_mₑ": 2.6, "effective_density_of_valence_states_at_300_K_per_cm3": 1.1e+20, "valence_top_at": "Γ", "distance_to_the_next_valence_band_eV": 0.0}, "structure": {"cell": {"a": 5.942, "c": 20.798}, "sites": [["Ba", "4f", 0.2421, 0.2421, 0], ["La", "8j", 0.2257, 0.2257, 0.1846], ["In", "8j", 0.2424, 0.2424, 0.3989], ["O", "4e", 0, 0, 0.0914], ["O", "4e", 0, 0, 0.3679], ["O", "4g", 0.2969, 0.7031, 0], ["O", "8h", 0, 0.5, 0.1131], ["O", "8j", 0.3136, 0.3136, 0.29]], "relaxed_in": "r²SCAN", "starting_structure": "a measured one from the Crystallography Open Database"}, "ground_state": {"method": "r²SCAN", "program": "dft", "energy_above_hull_meV_per_atom": 0, "magnetic_order": "none"}, "notes_on_the_results": {"notes": ["Holes, whose edge lies at Γ: 0.65 mₑ in the ab plane and over 6600 along c, with a harmonic mean of 0.97. Their density-of-states mass, with all bands and valleys, is 2.61 mₑ. Two bands meet at the edge, to within 5 meV."]}, "run_times": {"this_property": ["r²SCAN single point with band energies, 6 runs (48 atoms, 16 k-points): from 22 s (bands at 16 k-points) to 2.4 min (bands at 320 k-points) on 16 vCPUs (AMD EPYC), summing to 6.9 min.", "r²SCAN single point with band energies (48 atoms, 16 k-points, bands at 1 k-point): 38 s on 4 vCPUs (AMD EPYC).", "BoltzTraP2, band interpolation and Boltzmann transport (48 atoms, 12 bands, 127 irreducible k-points): 6 s on 4 vCPUs (AMD EPYC).", "Together these used 1.9 vCPU-hours."]}}